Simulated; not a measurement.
{"formula": "SrAgGa", "space_group": "P-6m2", "property": "surface energy and work function", "of": {"face": "(0 0 0 1)", "termination": "half a plane of Sr, with AgGa at 2.08 Å beneath it as cut"}, "method": {"name": "r²SCAN on a slab", "program": "dft", "known_error": "In our r²SCAN tests, work functions were 0.2 eV too low on average and up to 0.7 (37 faces of 16 crystals), and five elements' mean surface energies within 21% of measurement; compounds' are untested."}, "notes": ["The surface stress is rough: in our test on one face of a metal, it went from 0.8 to 1.9 N/m with the mesh and the thickness.", "The cut leaves half of one plane on each side, and a face that ends in a whole plane can have very different values.", "The cut breaks 16.2 Sr–Ag (3.39 Å) and 16.2 Sr–Ga (3.39 Å) bonds per nm², for the two new faces together.", "The slab is bare and stoichiometric. A learned potential (PET-OMat) chose its cut and starting positions, from which r²SCAN relaxed it, with its middle held. A reconstruction may have been missed, and no other thickness was tried."], "caution": "Some of these results are doubtful; see the notes after them.", "structure": {"cell": {"a": 4.631, "c": 4.16}, "sites": [["Sr", "1a", 0, 0, 0], ["Ag", "1d", "1/3", "2/3", 0.5], ["Ga", "1f", "2/3", "1/3", 0.5]], "relaxed_in": "r²SCAN", "starting_structure": "a calculated one from the Alexandria database", "slab": {"atoms": 24, "thickness_A": 16.6, "surface_cell": {"a": 4.63, "b": 8.02, "gamma": 90.0}}}, "values": {"surface_energy_J_per_m2": 0.84, "work_function_eV": 2.21, "tensile_surface_stress_averaged_over_directions_N_per_m": 0.5, "outer_atoms_move_out_from_slab_middle_A": {"Sr": -0.23}}, "ground_state": {"method": "r²SCAN", "program": "dft", "energy_above_hull_meV_per_atom": 59, "magnetic_order": "none"}, "notes_on_the_results": {"notes": ["Relaxed in a learned potential, the crystal itself gains a little by distorting, which may have lowered this surface energy by up to 0.07 J/m².", "Another cut of this face gives 0.78 J/m², as the mean of its two sides.", "The remaining notes are on the crystal's structure and ground state.", "Another structure of this formula, one from Alexandria in space group C2/m, lies 16 meV per atom below the crystal."]}, "run_times": {"this_property": ["The learned potential PET-OMat, first guess at the structure, which DFT may not use (3 atoms): 8 s on 4 vCPUs (Intel Xeon).", "The learned potential PET-OMat, screening and relaxations of candidate slabs, 4 runs (at most 112 atoms): from 25 s (1 face) to 3.6 min (12 faces) on 16 vCPUs, summing to 6.2 min.", "r²SCAN relaxation in a fixed cell, 6 runs (cell with vacuum): from 9 s (12 atoms, 64 k-points, 4 steps) to 1.8 min (60 atoms, 18 k-points, 5 steps) on 16 vCPUs, summing to 7.0 min.", "r²SCAN single point, 7 runs: from 15 s (12 atoms, 156 k-points, cell with vacuum) to 2.2 min (60 atoms, 36 k-points, cell with vacuum) on 16 vCPUs, summing to 5.8 min.", "r²SCAN single point, 5 runs: from 19 s (3 atoms, 2,304 k-points) to 1.8 min (6 atoms, 1,428 k-points) on 4 vCPUs (Intel Xeon), summing to 5.8 min.", "Together these used 5.4 vCPU-hours.", "These runs were for 6 cuts of its faces together."]}}